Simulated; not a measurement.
{"formula": "K4LiCe3Se8", "space_group": "R-3m", "property": "electric field gradients and quadrupole couplings", "method": {"name": "r²SCAN+rVV10", "program": "dft", "known_error": "In our tests on 74 crystals, none a known magnet or with a U, 83 quadrupole couplings lay typically 10% from the measured ones, but small ones can be far off, and in four salts with nearly degenerate d orbitals Fe's Mössbauer splittings were mostly 1.6 to 3 times too large."}, "notes": ["The gradients are for atoms at rest. Vzz is the tensor's principal value of largest size. A coupling is the size of eQVzz/h, for the isotope's tabulated quadrupole moment Q (Stone, IAEA, INDC(NDS)-0833, 2021). A site's number counts its element's sites in the structure's order.", "Spin–orbit coupling is left out, which can move the gradients at and beside Ce. In our tests it moved some heavy elements' by next to nothing, and Bi's in Bi₂Se₃ by over half.", "The gradients are those of the magnetic state, whose order, uneven filling of the orbitals or slight distortion can give a site a gradient or an asymmetry that the structure's symmetry forbids. Where it makes a site's atoms differ, the largest is given. An NQR line leaves out the hyperfine field of that order, which would split it.", "The remaining notes are on the crystal's structure and ground state.", "r²SCAN leaves the 4f electron of trivalent Ce at the Fermi level, which can make an insulator a metal. A partly filled 4f shell has several states in r²SCAN, and a calculation can end in one that is up to 0.1 eV per atom above the lowest.", "r²SCAN+rVV10 can give a metal moments that are too large, or that the real one lacks, and can choose the wrong order."], "caution": "Some of these results are doubtful; see the notes after them.", "structure": {"cell": {"a": 8.518, "c": 22.465}, "sites": [["K", "3a", 0, 0, 0], ["K", "9e", 0.5, 0, 0], ["Li", "3b", 0, 0, 0.5], ["Ce", "9d", 0.5, 0, 0.5], ["Se", "6c", 0, 0, 0.2378], ["Se", "18h", 0.1633, 0.8367, 0.0984]], "relaxed_in": "r²SCAN+rVV10", "starting_structure": "a calculated one from the Alexandria database"}, "values": {"sites": {"K1": {"Vzz_1e21_V_per_m2": -1.6, "asymmetry": 0.0, "isotope": "39K", "quadrupole_coupling_size_MHz": 2.33, "highest_NQR_line_MHz": 1.17}, "K2": {"Vzz_1e21_V_per_m2": -1.27, "asymmetry": 0.16, "isotope": "39K", "quadrupole_coupling_size_MHz": 1.86, "highest_NQR_line_MHz": 0.933}, "Li": {"Vzz_1e21_V_per_m2": 0.02}, "Ce": {"Vzz_1e21_V_per_m2": null}, "Se1": {"Vzz_1e21_V_per_m2": 0.04}, "Se2": {"Vzz_1e21_V_per_m2": -1.89, "asymmetry": 0.48}}}, "ground_state": {"method": "r²SCAN+rVV10", "program": "dft", "energy_above_hull_meV_per_atom": 27, "magnetic_order": "ferromagnetic", "kind_of_order_is_decided_in_this_method": false}, "notes_on_the_results": {"notes": ["In 10²¹ V/m², Vzz comes out as +7.25 (asymmetry 0.14) at Ce. That isn't given as a value, since the f shell may be partly filled, and this calculation can't be relied on for which of its orbitals are filled.", "At K1, K2, Se1 and Se2, a coarser mesh of k-points may change the gradient by up to a quarter, or by 0.04 × 10²¹ V/m² where it is small.", "At Li the asymmetry comes out as 0.00, with Vzz along c, and 7Li's coupling and highest NQR line as 0.021 and 0.01 MHz. Only Vzz is given as a value, and it shows only that the gradient is near zero, since in a metal so small a one may be mostly the k-mesh's noise.", "At Se1 the asymmetry comes out as 0.00. Only Vzz is given as a value, and it shows only that the gradient is near zero, since in a metal so small a one may be mostly the k-mesh's noise.", "The remaining notes are on the crystal's structure and ground state.", "The magnetic order is undecided, since the lowest states are too close to rank with confidence.", "The ground state's Fermi level lies less than 0.1 eV above a gap of about 0.7 eV, with 1 electron between them for every 16 atoms, and less than 0.1 eV below a gap of about 0.4 eV, with 2 holes between them for every 16 atoms."]}, "run_times": {"this_property": ["r²SCAN+rVV10 single point with electric field gradients, 2 runs (16 atoms, spin-polarised): 6.5 min (432 k-points) and 9.9 min (6×6×6 k-mesh) on 16 vCPUs."]}}